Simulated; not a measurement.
{"formula": "TaMo2Fe9", "space_group": "R-3m", "property": "magnetocrystalline anisotropy and orbital moments", "method": {"name": "r²SCAN with spin–orbit coupling, in the projected form, by second variation, summed by tetrahedra, without the spins' canting", "program": "dft", "known_error": "On 20 ferromagnetic metals in our tests, given their measured structures and orders, it had the measured easy direction for 16 and the anisotropy constant within a factor of two for 10, but another order can reverse its sign. r²SCAN has no unique form for spins that can tilt. On 60 random magnets with small cells, in the DFT code but with smearing, older PAW data and coarser k-meshes, the spin–orbit part in its multicollinear form, which we trust less, differed from the projected form's by a median of 21%, and had the other sign for 6."}, "notes": ["The anisotropy field is 2K/M, the magnetic hardness is √(K/μ₀M²), and the bound on the energy product is for a coercivity as large as that field.", "With so heavy an element, second variation can be a third off a self-consistent result.", "The anisotropy is for 0 K, and includes the dipolar energy. We haven't tested the orbital moments against measurements.", "An element's sites are numbered as they come in the structure.", "The remaining notes are on the crystal's structure and ground state.", "r²SCAN puts the magnetic metals Cr, Fe and Co too low in energy beside many of their compounds, so one that has been made can seem unstable, most of all where that element is among its competing phases.", "r²SCAN can give a metal moments that are too large, or that the real one lacks, and can choose the wrong order."], "values": {"anisotropy_constant_MJ_per_m3": 0.97, "anisotropy_energy_meV_per_magnetic_atom": 0.1, "easy_axis": "c", "direction_is_clear_of_the_k_point_error": true, "anisotropy_field_T": 1.5, "magnetic_hardness_parameter": 0.7, "bound_on_the_energy_product_kJ_per_m3": 502, "spin_magnetisation_T": 1.59, "orbital_moments_μB": {"spins along c": {"Ta": -0.028, "Mo": 0.005, "Fe1": 0.056, "Fe2": 0.074, "Fe3": 0.045}, "spins along a": {"Ta": 0.005, "Mo": 0.006, "Fe1": 0.051, "Fe2": 0.05, "Fe3": 0.051}}}, "structure": {"cell": {"a": 4.784, "c": 23.559}, "sites": [["Ta", "3a", 0, 0, 0], ["Mo", "6c", 0, 0, 0.1471], ["Fe", "3b", 0, 0, 0.5], ["Fe", "6c", 0, 0, 0.3328], ["Fe", "18h", 0.1655, 0.8345, 0.2485]], "relaxed_in": "r²SCAN", "starting_structure": "a calculated one from the Alexandria database"}, "ground_state": {"method": "r²SCAN", "program": "dft", "energy_above_hull_meV_per_atom": 212, "magnetic_order": "ferrimagnetic"}, "notes_on_the_results": {"notes": ["Spin–orbit coupling is added to the collinear state by second variation. In r²SCAN the spin moments within atomic spheres are Ta −0.52, Mo −0.05, Fe1 2.50, Fe2 2.56, Fe3 2.60 μB. The magnetic atoms are taken to be those of Fe1, Fe2 and Fe3.", "The easy axis is c. Spins at right angles to it, along a, cost 0.105 meV per magnetic atom more, so K = 0.97 MJ/m³, to within about 0.12 from the k-points and how they are summed.", "In meV per magnetic atom, the energy along a less that along c is made of +0.062 from spin–orbit coupling in second variation with smearing, +0.026 from removing the smearing and +0.017 from the dipolar fields between the atoms (without a sample's shape). Half the change in each element's spin–orbit energy is Ta +0.123, Mo −0.012, Fe −0.043. That splits what two elements cause together equally between them, and would add up to the first part if second order were exact.", "Orbital moments are means over a site's atoms, projected on orthogonalised (Löwdin) atomic orbitals, in second variation, and positive where parallel to the atom's spin.", "The dipolar part is summed over the spin density of the run without spin–orbit coupling. It leaves out each atom's field on itself, taking an atom to be all the points that lie nearest to it.", "In its projected form, r²SCAN sees the spin density only along the direction that is being tested, so a tilt of the spins away from that direction has no exchange field. Symmetry lets the spins cant when they lie along some of these directions. The projected form leaves out the energy of that canting, which can exceed the whole anisotropy, and reverse its sign.", "The finest k-mesh has 6,912 points. The directions' energies are summed on it by tetrahedra, which have no smearing but converge more slowly with the k-mesh. The density, the spin and orbital moments and the elements' shares have a Gaussian smearing of 0.1 eV. The PAW data and the cutoff, of 561 eV, are the defaults of the DFT code."]}, "run_times": {"this_property": ["r²SCAN single point (12 atoms, 256 k-points, spin-polarised): 24 s on 4 vCPUs (Intel Xeon).", "NumPy and SciPy, dipolar sum over the spin density: 5 s on 4 vCPUs (Intel Xeon).", "r²SCAN single point with force-theorem magnetic anisotropy, continued from the converged state, 2 runs (12 atoms, 256 k-points, spin-polarised): 4.0 min (2,048-point k-mesh for the non-self-consistent bands) and 12 min (6,912-point k-mesh for the non-self-consistent bands) on 4 vCPUs (Intel Xeon).", "Together these used 67 vCPU-minutes."]}}